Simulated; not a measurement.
{"formula": "NbFe4Al", "space_group": "F-43m", "property": "orbital make-up of the electronic states", "method": {"name": "r²SCAN, with Löwdin's projections of the states", "program": "our DFT code", "known_error": "In our tests on 61 crystals, our DFT code and VASP agreed within 0.05 eV on a centre and 1 point on a share nine times in ten, but another choice of orbitals often changes a share by 10 to 60% of itself, and typically moves a centre by 0.1 eV, or by 0.3 for an early metal's d and 0.7 for a metal's p."}, "notes": ["Our DFT code projects the states on free atoms' orbitals, made orthogonal by Löwdin's method, and our own script averages over energy, so counts and shares are approximate.", "A shell's centre is the mean energy of the middle 80% of its filled states, over all its element's atoms, and its marks are the means around their 10% and 90% points. Its count includes its share of the bonds, so a formally empty shell has one too.", "Energies are from the Fermi level, and states are counted down to −12 eV, or −17 for Nb 4d and Al 3p. A shell may have gaps between its marks, so its centre is a mean and needn't be a level. Weight in a distant band can pull a mark far out, and the centre too.", "Densities of states are of both spins, and are converged to about 5%, except beside narrow peaks and in dips. Those at the Fermi level are averaged over about 0.1 eV, so beside a steep edge they take in its tail.", "The rest of the states lies in shells that aren't named, such as most elements' outer s, or in no orbital, as between the atoms. Most metals' empty p shells aren't projected on, so their neighbours' counts and shares take in part of that weight.", "The remaining notes are on the crystal's structure and ground state.", "r²SCAN puts the magnetic metals Cr, Fe and Co too low in energy beside many of their compounds, so one that has been made can seem unstable, most of all where that element is among its competing phases.", "r²SCAN can give a metal moments that are too large, or that the real one lacks, and can choose the wrong order."], "structure": {"cell": {"a": 6.792}, "sites": [["Nb", "4a", 0, 0, 0], ["Fe", "16e", 0.6244, 0.6244, 0.6244], ["Al", "4c", 0.25, 0.25, 0.25]], "relaxed_in": "r²SCAN", "starting_structure": "a calculated one from the Alexandria database"}, "values": {"filled_shells": {"Nb 4d": {"electrons_per_atom": 4.4, "centre_eV": -2.72, "lower_mark_eV": -5.2, "upper_mark_eV": -0.8}, "Fe 3d": {"electrons_per_atom": 6.8, "centre_eV": -2.58, "lower_mark_eV": -4.5, "upper_mark_eV": -0.9}, "Al 3p": {"electrons_per_atom": 2.6, "centre_eV": -3.62, "lower_mark_eV": -6.0, "upper_mark_eV": -1.0}}, "states_at_the_fermi_level_per_eV_per_atom": 0.49, "mean_states_per_eV_per_atom_in_ranges_from_the_fermi_level": {"−1.5 to 0 eV": 0.94, "−0.3 to 0 eV": 0.44, "0 to 0.3 eV": 0.63, "0 to 1.5 eV": 0.78}, "shares_at_the_fermi_level_percent": {"Fe 3d": 65, "Nb 4d": 14, "Al 3p": 9, "the rest": 12}, "states_at_the_fermi_level_per_eV_per_atom_of_its_element": {"Nb 4d": 0.42, "Fe 3d": 0.48, "Al 3p": 0.26}}, "ground_state": {"method": "r²SCAN", "program": "our DFT code", "energy_above_hull_meV_per_atom": 35, "magnetic_order": "ferrimagnetic"}, "notes_on_the_results": {"notes": ["Within 1.5 eV of the Fermi level the density of states, per eV and atom and averaged over about 0.1 eV, is highest (1.99) at the lower end of that range. Within 1.5 eV of the Fermi level it is lowest (0.37) at −0.25 eV."]}, "run_times": {"this_property": ["Our DFT code, r²SCAN single point with density of states (6 atoms, 9×9×9 k-mesh, 17×17×17 k-mesh for the density of states, spin-polarised): 67 s on 4 vCPUs (AMD EPYC)."]}}